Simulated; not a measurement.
{"formula": "RbBiHgF6", "space_group": "P312", "property": "effective masses", "method": {"name": "r²SCAN without spin–orbit coupling or phonons, as the bare bands' conductivity masses, averaged over each edge's carriers at 300 K", "program": "The DFT code and BoltzTraP2 26.3.1"}, "notes": ["A carrier's mass is the harmonic mean over directions.", "The distance to the next band is the least at one k-point, among the states within 0.1 eV of the edge.", "Spin–orbit coupling on its heavy atoms can change the masses markedly.", "Values are capped at 50 mₑ. A heavier mass is only rough, and the interpolation's noise can make it far too light.", "The remaining notes are on the crystal's structure and ground state.", "Without spin–orbit coupling, the gap in r²SCAN of a compound of Pb, Bi or Po can be far wider than the real one, as it is in PbTe and Bi₂Te₃.", "With spin–orbit coupling a gap in r²SCAN is usually too narrow, so it needn't be nearer the real one than the gap without."], "caution": "Some of these results are doubtful; see the notes after them.", "values": {"electron_mass_mₑ": 8.0, "electron_masses_by_direction_mₑ": {"in the ab plane": "over 50", "along c": 2.9}, "electron_density_of_states_mass_mₑ": 16, "effective_density_of_conduction_states_at_300_K_per_cm3": 1.6e+21, "conduction_bottom_at": "M", "distance_to_the_next_conduction_band_eV": 1.61, "hole_mass_mₑ": 9.3, "hole_masses_by_direction_mₑ": {"in the ab plane": 6.3, "along c": "over 50"}, "hole_density_of_states_mass_mₑ": 16, "effective_density_of_valence_states_at_300_K_per_cm3": 1.7e+21, "valence_top_at": "K", "distance_to_the_next_valence_band_eV": 0.74}, "structure": {"cell": {"a": 6.251, "c": 5.611}, "sites": [["Rb", "1a", 0, 0, 0], ["Bi", "1d", "1/3", "2/3", 0.5], ["Hg", "1f", "2/3", "1/3", 0.5], ["F", "6l", 0.0061, 0.376, 0.7088]], "relaxed_in": "r²SCAN", "starting_structure": "a calculated one from the Alexandria database"}, "ground_state": {"method": "r²SCAN", "program": "dft", "energy_above_hull_meV_per_atom": 79, "magnetic_order": "none"}, "notes_on_the_results": {"notes": ["Electrons, whose edge lies at M: 60 mₑ in the ab plane and 2.94 along c, with a harmonic mean of 8.04. Their density-of-states mass, with all bands and valleys, is 15.7 mₑ. At the edge's own wavevector, the next band lies 2.23 eV higher. Among the states within 0.1 eV of the edge, that vertical distance falls to about 1.61 eV.", "Holes, whose edge lies at K: 6.29 mₑ in the ab plane and 160 along c, with a harmonic mean of 9.25. Their density-of-states mass, with all bands and valleys, is 16.4 mₑ. At the edge's own wavevector, the next band lies 0.82 eV lower. Among the states within 0.1 eV of the edge, that vertical distance falls to about 0.74 eV."], "on_the_method": {"known_error": "We have no test on bands as narrow as its electrons' and holes', whose masses depend strongly on the functional, and whose real carriers often hop as small polarons."}}, "run_times": {"this_property": ["r²SCAN single point with band energies (9 atoms, 4×4×4 k-mesh, bands at 44 k-points): 21 s on 4 vCPUs (Intel Xeon).", "r²SCAN single point with band energies, 3 runs (9 atoms, 4×4×4 k-mesh): from 14 s (bands at 221 k-points) to 32 s (bands at 320 k-points) on 16 vCPUs (Intel Xeon), summing to 64 s.", "BoltzTraP2, band interpolation and Boltzmann transport (9 atoms, 2 bands, 225 irreducible k-points): 2 s on 4 vCPUs (AMD EPYC).", "Together these used 19 vCPU-minutes."]}}